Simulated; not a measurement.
{"formula": "InGaAlSb3", "space_group": "Imm2", "property": "Raman spectrum", "method": {"name": "harmonic modes at Γ, from force constants by displacements in r²SCAN+rVV10, and Born charges and Raman tensors by perturbation theory in r²SCAN, with Placzek's formula for a powder's areas at 532 nm and 300 K, off resonance", "program": "The DFT code, with our own scripts for the modes, their symmetries and their areas", "known_error": "In our tests on 40 insulators, half of 110 measured Raman lines were met within 1.4%, and nine in ten within 7%."}, "notes": ["Strongest means of largest area. Widths aren't calculated, and a narrow line may stand taller.", "Only a few kinds of bond are examined in naming a mode's motion, so it may also stretch others.", "Polar modes are given at their transverse frequencies, with only the Raman area that is scattered within about 15 cm⁻¹ of those. Their longitudinal and oblique waves scatter at other frequencies, and are left out of the lines, the total and the shares.", "The values leave out spin–orbit coupling.", "The remaining notes are on the crystal's structure and ground state.", "Without spin–orbit coupling, a narrow gap in r²SCAN+rVV10 of a compound of Sb, Te, Hg or Tl can be too wide as well as too narrow.", "With spin–orbit coupling a gap in r²SCAN+rVV10 is usually too narrow, so it needn't be nearer the real one than the gap without."], "caution": "Some of these results are doubtful; see the notes after them.", "values": {"lines_allowed_by_symmetry": 15, "strongest_line_cm-1": null, "strongest_line_percent_of_area": null, "strongest_line_efficiency_1e-9_per_cm_per_sr": null, "total_efficiency_1e-9_per_cm_per_sr": null, "lines": [{"frequency_cm-1": 45, "symmetry": "B1", "area_percent_of_strongest": null, "kinetic_energy_and_motion": "Sb 52%, In 31%, Ga 16%"}, {"frequency_cm-1": 46, "symmetry": "B2", "area_percent_of_strongest": null, "kinetic_energy_and_motion": "Sb 54%, In 34%"}, {"frequency_cm-1": 60, "symmetry": "B2", "area_percent_of_strongest": null, "kinetic_energy_and_motion": "Sb 70%, Ga 20%"}, {"frequency_cm-1": 62, "symmetry": "B1", "area_percent_of_strongest": null, "kinetic_energy_and_motion": "Sb 74%"}, {"frequency_cm-1": 120, "symmetry": "A1", "area_percent_of_strongest": null, "kinetic_energy_and_motion": "Sb 67%, In 23%"}, {"frequency_cm-1": 131, "symmetry": "A1", "area_percent_of_strongest": null, "kinetic_energy_and_motion": "Sb 89%"}, {"frequency_cm-1": 177, "symmetry": "B1", "area_percent_of_strongest": null, "kinetic_energy_and_motion": "Sb 54%, In 46%"}, {"frequency_cm-1": 182, "symmetry": "B2", "area_percent_of_strongest": null, "kinetic_energy_and_motion": "Sb 54%, In 44%"}, {"frequency_cm-1": 188, "symmetry": "A1", "area_percent_of_strongest": null, "kinetic_energy_and_motion": "In 55%, Sb 45%"}, {"frequency_cm-1": 203, "symmetry": "B2", "area_percent_of_strongest": null, "kinetic_energy_and_motion": "Ga 58%, Sb 40%; stretches Ga–Sb"}, {"frequency_cm-1": 207, "symmetry": "B1", "area_percent_of_strongest": null, "kinetic_energy_and_motion": "Ga 61%, Sb 38%; stretches Ga–Sb"}, {"frequency_cm-1": 215, "symmetry": "A1", "area_percent_of_strongest": null, "kinetic_energy_and_motion": "Ga 72%, Sb 28%; stretches Ga–Sb"}, {"frequency_cm-1": 301, "symmetry": "B1", "area_percent_of_strongest": null, "kinetic_energy_and_motion": "Al 81%, Sb 19%; stretches Al–Sb"}, {"frequency_cm-1": 304, "symmetry": "B2", "area_percent_of_strongest": null, "kinetic_energy_and_motion": "Al 82%, Sb 18%; stretches Al–Sb"}, {"frequency_cm-1": 324, "symmetry": "A1", "area_percent_of_strongest": null, "kinetic_energy_and_motion": "Al 91%; stretches Al–Sb"}], "optical_modes_by_where_symmetry_allows_them": {"Raman and infrared": "5A1 + 5B1 + 5B2"}, "mean_electronic_permittivity": 13.2}, "structure": {"cell": {"a": 4.417, "b": 4.424, "c": 18.834}, "sites": [["In", "2a", 0, 0, 0], ["Ga", "2a", 0, 0, 0.3305], ["Al", "2a", 0, 0, 0.6705], ["Sb", "2b", 0, 0.5, 0.2509], ["Sb", "2b", 0, 0.5, 0.5911], ["Sb", "2b", 0, 0.5, 0.9095]], "relaxed_in": "r²SCAN+rVV10", "starting_structure": "a calculated one from the Materials Project"}, "ground_state": {"method": "r²SCAN+rVV10", "program": "dft", "energy_above_hull_meV_per_atom": 13, "magnetic_order": "none"}, "notes_on_the_results": {"notes": ["In r²SCAN+rVV10 the least direct gap is only 0.63 eV, under our limit of 0.7 eV, below which a response of third order depends strongly on the gap, and may not be converged. So the lines' areas are unsettled, and nothing that rests on them counts as a value.", "Its lines under 50 cm⁻¹ aren't counted among the strongest, in the shares or in the efficiencies. They lie close to the laser's own line, and their areas go nearly as the inverse square of an unsure frequency. As calculated, and in percent of the strongest line above 50 cm⁻¹, those areas are 47 at 45 and 7 at 46 cm⁻¹.", "By the unsettled areas, the line of largest area above 50 cm⁻¹, at 203 cm⁻¹ and of symmetry B2, has an efficiency of 3938 × 10⁻⁹ per cm and steradian, and 19% of the area of all the transverse lines above 50 cm⁻¹. Together, they have 20312 × 10⁻⁹ per cm and steradian.", "In the vibration at 203 cm⁻¹, with the largest move of an atom taken as 0.1 Å, the first-order changes of length include −0.13 to +0.13 Å for Ga–Sb (2.66 to 2.67 Å long), −0.02 to +0.02 Å for Al–Sb (2.67 to 2.68 Å long) and −0.02 to +0.02 Å for In–Sb (2.79 to 2.80 Å long).", "For the three strongest lines above 50 cm⁻¹ by the unsettled areas, the sites with at least 15% of the kinetic energy are: Ga (58%) and Sb1 (37%) in the B2 line at 203 cm⁻¹; Ga (61%) and Sb3 (38%) in the B1 line at 207 cm⁻¹; In (55%), Sb2 (21%) and Sb3 (18%) in the A1 line at 188 cm⁻¹. An element's sites are numbered in the structure's order.", "With a least direct gap of only 0.63 eV in r²SCAN+rVV10, the Raman strengths are rough, and in our test a gap of 1.2 eV gave ZnO the wrong strongest line. They grow fast as a gap narrows, so any error in the gap shows in them, and a laser of 2.33 eV that is near the real gap, or above it, gives other strengths, by resonance.", "A separate calculation of its harmonic spectrum, by frozen waves, found no imaginary mode at its own wavevectors."]}, "run_times": {"this_property": ["r²SCAN+rVV10 finite-difference Γ-point phonons with their ground state (6 atoms, 200 k-points): 62 s on 16 vCPUs (AMD EPYC).", "r²SCAN DFPT permittivity and Born charges with their ground state (6 atoms, 200 k-points, further k-points of its own for the field's response): 41 s on 16 vCPUs (AMD EPYC).", "r²SCAN DFPT Raman tensors and χ⁽²⁾ with their ground state (6 atoms, 5×5×5 k-mesh, 10×10×10 k-mesh for the density and further k-points of its own for the field's response): 18 min on 16 vCPUs (AMD EPYC).", "Together these used 5.4 vCPU-hours."]}}